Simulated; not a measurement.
{"formula": "Zr4TiNi", "space_group": "P4/mcc", "property": "plasma frequency and Fermi velocity", "method": {"name": "r²SCAN", "program": "The DFT code and BoltzTraP2 26.3.1", "known_error": "In our tests on 28 metals, its plasma frequencies missed the measured ones by 13% in the median and were mostly too high, most of all in the magnets Fe and FeSn, at 1.7 and 2.6 times the measured."}, "notes": ["BoltzTraP2 interpolated the bands from 1397 irreducible k-points. The sums over the Fermi surface are at 300 K, without spin–orbit coupling. The plasma frequency is Drude's, unscreened. All electrons are taken to have one mean free path λ, which isn't calculated. Correlations that make electrons heavier are left out.", "These are the figures of the magnetic order that is given, and can change much with that order."], "caution": "The crystal's structure or ground state is in some doubt; see the notes after the results.", "values": {"plasma_frequency_eV": 2.2, "rms_fermi_velocity_1e5_m_per_s": 1.6, "resistivity_times_mean_free_path_1e-16_ohm_m2": 18.6, "lowest_plasma_frequency_eV": 1.89, "highest_plasma_frequency_eV": 2.71, "resistivity_times_mean_free_path_along_best_axis_1e-16_ohm_m2": 13.6, "resistivity_times_mean_free_path_along_worst_axis_1e-16_ohm_m2": 22.8, "spin_polarisation_of_current_percent": 6}, "structure": {"cell": {"a": 6.573, "c": 5.608}, "sites": [["Zr", "8m", 0.1795, 0.3532, 0], ["Ti", "2a", 0, 0, 0.25], ["Ni", "2c", 0.5, 0.5, 0.25]], "relaxed_in": "r²SCAN", "starting_structure": "a calculated one from the Alexandria database"}, "ground_state": {"method": "r²SCAN", "program": "dft", "energy_above_hull_meV_per_atom": 121, "magnetic_order": "ferromagnetic", "kind_of_order_is_decided_in_this_method": false}, "notes_on_the_results": {"notes": ["The plasma frequency is 1.89 eV in the ab plane and 2.71 along c, with a root mean square of 2.20.", "The resistivity times λ is 22.8 × 10⁻¹⁶ Ω m² in the ab plane and 13.6 along c, with a harmonic mean of 18.6.", "The mean plasma frequency is 1.60 eV for the majority spin and 1.51 eV for the minority spin, which add in squares. In these sums the two spins have 0.93 and 0.53 states per eV and atom, with root-mean-square velocities of 1.46 and 1.81 × 10⁵ m/s. With one relaxation time, the current's spin polarisation is 6%, in favour of the majority spin.", "The remaining notes are on the crystal's structure and ground state.", "The magnetic order is undecided, since a rougher run with opposed spins, which are slight within the atomic spheres, ended near or below parallel spins and wasn't followed up. DFT often gives a metal weak moments that the real one lacks, so this one's may not be real."]}, "run_times": {"this_property": ["r²SCAN single point with band energies, 11 runs (12 atoms, 360 k-points, spin-polarised): from 16 s (bands at 216 k-points) to 1.8 min (bands at 548 k-points) on 16 vCPUs, summing to 9.9 min.", "BoltzTraP2, band interpolation and Boltzmann transport, 5 runs (12 atoms, 23 bands): from 5 s (42 irreducible k-points) to 20 s (1,397 irreducible k-points) on 4 vCPUs, summing to 46 s.", "Together these used 2.7 vCPU-hours."]}}